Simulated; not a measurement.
{"formula": "Y4RhZn2Al", "space_group": "R-3m", "property": "optical response and colour of a metal", "method": {"name": "r²SCAN", "program": "dft", "known_error": "In our tests on 21 metals, its reflectance near 633 nm missed the measured one by 4 percentage points in the median, but by 19 to 28 in copper, TiN and AuAl₂, and in an earlier test by 38 in VN."}, "notes": ["The spectrum is that of independent particles, without local fields or spin–orbit coupling. The free electrons' damping isn't calculated, but taken as 0.1 eV. The transitions between bands are smeared by 0.1 eV, and their lifetimes, which would smooth peaks and dips, are left out.", "A reflectance is a flat surface's at normal incidence, and the colour is that of its mirror reflection in daylight. They and ε are means over polarisations. The film is free-standing and has that mean ε, and the sunlight is AM1.5G. The sphere is far smaller than the wavelength, and a value for a range is a mean over photon energy. The dip is the lowest clear local minimum from 390 to 750 nm, and its place is only rough.", "The lowest plasmon is taken as the first energy at which ε₁ rises through zero with an ε₂ under 2, or under 5 if that zero is sharp. The strongest peak of energy loss can lie far higher. Over 8 eV ε₁ often grazes zero, so the plasmon can be many eV wide, and another zero could have counted. Its energy hasn't been tested against measurement."], "structure": {"cell": {"a": 5.004, "c": 24.413}, "sites": [["Y", "6c", 0, 0, 0.1193], ["Y", "6c", 0, 0, 0.3706], ["Rh", "3a", 0, 0, 0], ["Zn", "6c", 0, 0, 0.2439], ["Al", "3b", 0, 0, 0.5]], "relaxed_in": "r²SCAN", "starting_structure": "a calculated one from the Alexandria database"}, "values": {"unscreened_plasma_energy_of_free_electrons_eV": 3.61, "least_unscreened_plasma_energy_over_polarisations_eV": 3.15, "polarisation_of_plasmon_and_onset": "across c", "lowest_plasmon_eV": 12.68, "interband_onset_eV": null, "reflectance_percent": {"450 nm": 48, "550 nm": 45, "633 nm": 50, "650 nm": 50}, "permittivity_at_633_nm": {"ε1": 0.33, "ε2": 16}, "dip_in_reflectance": {"wavelength_nm": 520, "reflectance_percent": 45}, "interband_ε2": {"0.5 eV": 68, "0.75 eV": 43, "1 eV": 27, "1.25 eV": 18, "1.5 eV": 18, "2 eV": 15, "3 eV": 15, "5 eV": 6.4}, "colour_CIELAB": {"L*": 74, "a*": 4, "b*": -2, "C*": 4}, "sunlight_absorbed_by_an_opaque_piece_percent": 45, "daylight_through_a_10_nm_film_percent": 31, "width_of_hyperbolic_range_eV": 0.0, "absorption_of_a_small_sphere_in_water_um2_per_um3": {"400 to 700 nm": 16, "700 to 1350 nm": 7.3}, "mean_interband_ε2_from_800_to_2500_nm": 32}, "ground_state": {"method": "r²SCAN", "program": "dft", "energy_above_hull_meV_per_atom": 28, "magnetic_order": "none"}, "notes_on_the_results": {"notes": ["The free electrons' plasma energy is 3.61 eV (3.8 across c and 3.2 along c). The plasmon is given for light polarised across c, where the crystal conducts best. That polarisation's ε₁ first rises through zero at 1.53 eV, but with an ε₂ of 15 that is too damped to count as a plasmon. The lowest zero that is sharp, or has little loss, is the plasmon at 12.68 eV.", "For light polarised across c, the ε₂ of the transitions between bands is already over 1 at 0.3 eV, the lowest energy that is looked at, so no onset is given. A clear window, in which it stays under 1 just above the plasmon, is looked for only where the plasmon lies under 5 eV.", "At 633 nm, by axis, ε is 1.5 + 17i across c and −2.0 + 14i along c.", "The absorption of a small sphere of it in water has no strong, clear peak between 0.5 and 5 eV, but rises to 82 μm² per μm³ by 5 eV. The sphere's plasmon needs ε₁ near −3.5 and a small ε₂.", "From 1.54 eV to 2.05 eV, ε₁ is negative for one polarisation and positive for another, and that is the widest of several such stretches. But to count as hyperbolic it has to be larger in size than ε₂ in both, and no such range is 0.05 eV wide. Within that stretch it comes nearest at 1.80 eV, where ε is 3.3 + 16i across c and −4.4 + 17i along c."]}, "run_times": {"this_property": ["r²SCAN single point with independent-particle optics (8 atoms, 392 k-points, 121 bands, k·p interpolation between the k-points): 74 s on 4 vCPUs (AMD EPYC)."]}}